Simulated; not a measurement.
{"material": "amorphous Sn₄₇In₄₄W₉ oxide", "nominal_atomic_percent": {"In": 15.33, "O": 65.16, "Sn": 16.38, "W": 3.14}, "how_its_cells_were_made": "The learned potential PET-MAD-S 1.6 cooled 6 melts of about 102 atoms (starting temperature 3500 to 4000 K) at 77 to 88 K/ps, with its pressure corrected to DFT's, to 45% of their starting temperature, and then to 300 K in a few ps. VASP, in r²SCAN+rVV10 without spin, then relaxed each glass's atoms and volume at 0 K. Springs kept the hot anions from pairing. So fast a quench leaves more disorder than a real glass has, and the composition may really crystallise or unmix.", "cell": "Number 5 of 6. One cell's values scatter about the glass's.", "atoms_in_the_cell": {"In": 16, "O": 65, "Sn": 16, "W": 3}, "structure": {"method": "A learned potential's quench, last relaxed in r²SCAN+rVV10 by our DFT code.", "cubic_cell_side_angstrom": 10.998, "positions_angstrom": {"In": [[9.05, 7.83, 0.45], [6.4, 1.88, 1.82], [8.01, 4.41, 7.62], [9.96, 5.52, 2.71], [2.76, 7.05, 6.45], [3.58, 10.76, 1.28], [2.82, 2.18, 4.93], [5.95, 10.41, 5.68], [10.76, 2.16, 2.5], [5.67, 3.74, 10.2], [6.17, 5.26, 2.43], [3.43, 10.43, 8.55], [0.08, 6.17, 8.84], [6.43, 9.76, 10.3], [0.6, 3.37, 10.58], [2.92, 4.11, 8.36]], "O": [[5.73, 1.56, 5.42], [2.75, 3.2, 0.3], [0.23, 11.0, 5.83], [6.74, 10.96, 1.04], [6.25, 3.84, 6.45], [10.51, 8.91, 4.31], [5.22, 0.12, 7.56], [1.38, 8.54, 6.24], [4.57, 6.65, 1.97], [10.66, 7.25, 1.9], [0.71, 1.61, 0.68], [4.28, 1.62, 1.83], [7.13, 8.51, 1.03], [8.06, 5.7, 1.57], [4.78, 9.41, 2.25], [8.52, 8.95, 9.69], [7.16, 5.05, 9.6], [6.32, 5.65, 4.46], [4.12, 3.67, 3.83], [4.43, 2.69, 8.95], [1.27, 5.38, 10.51], [10.16, 3.94, 1.17], [10.27, 9.48, 0.78], [1.33, 2.75, 8.69], [6.29, 8.23, 3.81], [8.08, 0.34, 5.61], [10.61, 3.93, 3.76], [7.38, 2.72, 0.1], [10.0, 7.71, 7.56], [1.22, 10.88, 9.07], [6.38, 0.2, 3.44], [9.5, 6.22, 10.19], [9.52, 3.28, 9.6], [6.98, 3.28, 3.2], [9.06, 1.52, 3.5], [7.24, 2.57, 8.36], [3.31, 7.73, 10.54], [4.15, 9.2, 5.19], [9.45, 0.78, 10.73], [6.16, 8.02, 9.09], [9.16, 6.53, 4.62], [3.65, 3.33, 6.47], [9.79, 1.12, 8.02], [7.36, 8.83, 6.33], [1.76, 9.92, 0.95], [7.35, 0.25, 9.18], [3.69, 6.38, 4.74], [2.15, 8.63, 3.48], [2.91, 0.4, 3.99], [0.1, 0.01, 3.01], [3.55, 8.48, 7.87], [4.14, 5.28, 9.94], [0.95, 2.65, 5.96], [4.46, 5.87, 7.28], [1.87, 2.58, 2.93], [2.59, 0.43, 6.82], [2.51, 5.04, 2.09], [8.83, 3.35, 5.88], [1.93, 5.91, 7.98], [4.42, 10.51, 10.36], [10.09, 4.9, 7.49], [5.1, 3.95, 1.24], [0.77, 5.9, 5.41], [7.49, 6.36, 7.03], [8.43, 9.62, 3.17]], "Sn": [[4.43, 7.09, 8.96], [5.46, 2.12, 7.33], [0.31, 10.87, 10.84], [2.17, 10.07, 5.2], [4.78, 4.79, 5.48], [0.77, 1.18, 7.45], [7.61, 2.21, 4.79], [8.59, 4.5, 10.94], [9.68, 10.81, 4.48], [2.99, 6.07, 0.49], [10.69, 7.53, 5.69], [4.13, 7.94, 3.49], [10.7, 4.18, 5.73], [8.0, 7.97, 8.11], [0.47, 9.08, 2.41], [7.36, 7.16, 5.17]], "W": [[3.26, 3.31, 2.01], [6.78, 9.68, 2.5], [8.61, 1.5, 9.31]]}}, "density": {"method": "The volume that VASP's r²SCAN+rVV10 gave after the learned potential's quench.", "known_error": "It was 4% from the measured density (root mean square) in 45 oxide glasses and dense films.", "g_per_cm3": 6.65}, "thermal_conductivity": {"method": "Calculated by the harmonic theory of Allen and Feldman, in r²SCAN+rVV10 without spin, by our plane-wave PAW DFT code. That relaxed the cell's atoms again at its volume, to 0.003 eV/Å, and found its force constants by perturbation theory, at 500 eV and Γ. They were interpolated to 4×4×4 wavevectors, with the long-ranged forces of the Born charges. A mode's diffusivity sums its couplings to the others by the heat flux, and we gave that sum's delta function a Gaussian's standard deviation of 1 meV, which is four spacings of the lower half of the modes. The modes have Bose–Einstein statistics, and the structure is frozen at every temperature. Anharmonicity, the long free paths of sound waves, any electrons' heat and a film's interfaces are left out.", "known_error": "It usually reads low, and it failed its check on films. For about 55 bulk oxide glasses at room temperature, it gave a median 0.8 of the measured value, and 0.65 to 1.1 for eight in ten. About a quarter of those were measured as diffusivities, which we multiplied by our own heat capacities. For 19 oxide and nitride films the median was 0.8 too, but that range was 0.5 to 1.6, and it predicted the changes between one laboratory's films no better than assuming none. In–Zn and In–Ga–Zn oxides read 0.45 to 0.75, and no oxide of Hf or Zr could be checked. Other temperatures are nearly unchecked, and the cold values can be much lower still, as Si₃N₄'s was at 100 K.", "at_300_k_w_per_m_k": 0.721, "along_x_y_and_z_at_300_k_w_per_m_k": [0.723, 0.713, 0.729], "by_temperature_w_per_m_k": {"100 K": 0.407, "150 K": 0.53, "200 K": 0.617, "250 K": 0.678, "300 K": 0.721, "400 K": 0.775, "500 K": 0.805, "600 K": 0.822}}, "dielectric_response": {"method": "Perturbation theory in r²SCAN+rVV10 by our DFT code, on a shifted 2×2×2 mesh, with the ions' part from the harmonic modes at Γ. One soft mode can dominate that part in a cell.", "known_error": "These weren't themselves checked against measurements. In 356 oxide cells both constants were a median 2% above those of a method in VASP, whose static constant erred by about 25% against measured oxides. That one was 1.6 to 1.8 times too high for five of nine films with much La or Zr, and only 0.4 to 0.6 of the four highest measured constants, those of Nb₂O₅, SrTa₂O₆, LaLuO₃ and a bismuth borate.", "electronic_dielectric_constant": 4.34, "static_dielectric_constant": 15.0, "mean_born_charges_e": {"In": 3.39, "O": -2.12, "Sn": 4.05, "W": 6.28}}, "run_times": ["r²SCAN+rVV10 relaxation, perturbation theory with a field and Allen–Feldman sums in our DFT code (100 atoms): 691 s on 16 vCPUs (AMD EPYC)."]}